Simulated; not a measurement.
{"formula": "C12H18Co3N4O18", "space_group": "P-1", "property": "magnetic ground state among collinear orders", "method": {"name": "r²SCAN+U+rVV10 (U = 2.3 eV on Co)", "program": "dft", "known_error": "On oxides and halides with a U in our tests, it told rightly whether a magnet has a net moment or is an antiferromagnet in 158 of 184, missed measured ordered moments by 0.3 μB on average, and gave an order to 10 of 11 that really have none. Its competing phases and elements may have used any of our builds. Put on one zero, their energies agreed within 0.13 meV per atom in nine of ten, but about one magnetic run in fifty ended in another state."}, "notes": ["The moments are spins alone, and a site's is that within a sphere whose radius is about 0.4 of its atom's shortest bond.", "A label such as Co1 counts that element's sites, in the structure's order.", "In our tests on oxides, the gap in r²SCAN with a U missed measured ones by 0.5 eV on average, and was about as often too wide as too narrow."], "caution": "Some of these results are doubtful; see the notes after them.", "values": {"magnetic_order": "ferrimagnetic", "kind_of_order_is_decided_in_this_method": false, "net_moment_μB_per_formula_unit": 3.0, "magnetisation_T": 0.072, "site_moments_μB": {"Co1": -2.63, "Co2": 2.63}, "list_of_orders": [{"order": "spins opposed in all of the Co1–Co2 pairs at 3.74 Å, none of the Co2–Co2 pairs at 4.78 Å, none at 5.55 Å and all at 5.71 Å", "energy_meV_per_magnetic_atom": -2.6}, {"order": "spins opposed in all of the Co1–Co2 pairs at 3.74 Å, none of the Co2–Co2 pairs at 4.78 Å, all at 5.55 Å and all at 5.71 Å", "energy_meV_per_magnetic_atom": -2.6}, {"order": "spins opposed in all of the Co1–Co2 pairs at 3.74 Å, none of the Co2–Co2 pairs at 4.78 Å, all at 5.55 Å and none at 5.71 Å", "energy_meV_per_magnetic_atom": -2.6}, {"order": "the ground state's order (spins opposed in all of the Co1–Co2 pairs at 3.74 Å, none of the Co2–Co2 pairs at 4.78 Å, none at 5.55 Å and none at 5.71 Å)", "energy_meV_per_magnetic_atom": -2.6}, {"order": "parallel spins", "energy_meV_per_magnetic_atom": 0}]}, "structure": {"cell": {"a": 7.289, "b": 8.883, "c": 9.07, "alpha": 113.23, "beta": 109.11, "gamma": 96.97}, "sites": [["N", "2i", 0.0858, 0.1799, 0.2623], ["N", "2i", 0.097, 0.2762, 0.5493], ["H", "2i", 0.2212, 0.6621, 0.2254], ["H", "2i", 0.2127, 0.8136, 0.176], ["H", "2i", 0.3071, 0.8618, 0.9888], ["H", "2i", 0.326, 0.6027, 0.5109], ["H", "2i", 0.3898, 1.0126, 0.1915], ["H", "2i", 0.3067, 0.9446, 0.6341], ["H", "2i", 0.3868, 0.8767, 0.4916], ["H", "2i", 0.486, 0.2739, 0.9601], ["H", "2i", 0.5187, 0.3775, 0.8609], ["Co", "1a", 0, 0, 0], ["Co", "2i", 0.1135, 0.2511, 0.7758], ["C", "2i", 0.0323, 0.15, 0.381], ["C", "2i", 0.1903, 0.3374, 0.3088], ["C", "2i", 0.1955, 0.4336, 0.591], ["C", "2i", 0.2333, 0.3608, 0.1663], ["C", "2i", 0.2404, 0.5669, 0.7752], ["C", "2i", 0.2477, 0.4734, 0.4741], ["O", "2i", 0.0842, 0.9926, 0.6655], ["O", "2i", 0.1554, 0.2305, 0.015], ["O", "2i", 0.1822, 0.7687, 0.2516], ["O", "2i", 0.1696, 0.517, 0.8633], ["O", "2i", 0.2679, 0.9374, 0.081], ["O", "2i", 0.344, 0.7162, 0.8283], ["O", "2i", 0.3373, 0.5032, 0.2043], ["O", "2i", 0.4174, 0.9013, 0.6127], ["O", "2i", 0.4228, 0.2849, 0.8536]], "relaxed_in": "r²SCAN+U+rVV10 (U = 2.3 eV on Co)", "starting_structure": "a measured one from the Crystallography Open Database"}, "ground_state": {"method": "r²SCAN+U+rVV10", "program": "dft", "energy_above_hull_meV_per_atom": 107}, "notes_on_the_results": {"notes": ["By their coarse meshes of k-points, the list's energies can be several meV off.", "The magnetic order is undecided, since the lowest states are too close to rank with confidence. One of them has opposed spins and no net moment, and the values are for another. Spins are opposed in all of the Co1–Co2 pairs at 3.75 Å and in none of the Co2–Co2 pairs at 4.78 Å.", "No state is clearly lower than this one, of those found from 18 collinear starts. The list's distances and energies, per Co, are from rougher runs with fewer k-points, on the structure relaxed from parallel spins. With the two compared states relaxed and with the full k-points, this state lies 2.6 meV per Co below parallel spins. The list leaves out further states, from −1.7 up.", "The electrons with a U may settle in several states, and this is the lowest that a search found in this cell."]}}